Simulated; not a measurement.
{"formula": "Mg4Ag3Au", "space_group": "R-3m", "property": "optical response and colour of a metal", "method": {"name": "r²SCAN", "program": "our DFT code", "known_error": "In our tests on 21 metals, its reflectance near 633 nm missed the measured one by 4 percentage points in the median, but by 19 to 28 in copper, TiN and AuAl₂, and in an earlier test by 38 in VN."}, "notes": ["The spectrum is that of independent particles, without local fields or spin–orbit coupling. The free electrons' damping isn't calculated, but taken as 0.1 eV. The transitions between bands are smeared by 0.1 eV, and their lifetimes, which would smooth peaks and dips, are left out.", "A reflectance is a flat surface's at normal incidence, and the colour is that of its mirror reflection in daylight. They and ε are means over polarisations. The film is free-standing and has that mean ε, and the sunlight is AM1.5G. The sphere is far smaller than the wavelength, and a value for a range is a mean over photon energy. The dip is the lowest clear local minimum from 390 to 750 nm, and its place is only rough.", "r²SCAN puts the filled d bands of Ag too high, so any transitions from them begin too low, in a true metal by some tenths of an eV.", "The lowest plasmon is taken as the first energy at which ε₁ rises through zero with an ε₂ under 2, or under 5 if that zero is sharp. The strongest peak of energy loss can lie far higher."], "values": {"unscreened_plasma_energy_of_free_electrons_eV": 8.03, "least_unscreened_plasma_energy_over_polarisations_eV": 7.81, "polarisation_of_plasmon_and_onset": "none, as they are those of the mean ε", "lowest_plasmon_eV": 7.95, "interband_onset_eV": null, "reflectance_percent": {"450 nm": 84, "550 nm": 81, "633 nm": 72, "650 nm": 71}, "permittivity_at_633_nm": {"ε1": -16, "ε2": 22}, "dip_in_reflectance": {"wavelength_nm": 660, "reflectance_percent": 70}, "interband_ε2": {"0.5 eV": 39, "0.75 eV": 18, "1 eV": 20, "1.25 eV": 13, "1.5 eV": 15, "2 eV": 21, "3 eV": 3.4, "5 eV": 3.0}, "plasmonic_quality_−ε1/ε2_at_633_nm": 0.74, "colour_CIELAB": {"L*": 92, "a*": -4, "b*": -3, "C*": 5}, "sunlight_absorbed_by_an_opaque_piece_percent": 17, "daylight_through_a_10_nm_film_percent": 20, "width_of_hyperbolic_range_eV": 0.0, "absorption_of_a_small_sphere_in_water_um2_per_um3": {"400 to 700 nm": 10, "700 to 1350 nm": 2.9}, "mean_interband_ε2_from_800_to_2500_nm": 19}, "structure": {"cell": {"a": 4.654, "c": 22.827}, "sites": [["Mg", "6c", 0, 0, 0.127], ["Mg", "6c", 0, 0, 0.3769], ["Ag", "3a", 0, 0, 0], ["Ag", "6c", 0, 0, 0.2524], ["Au", "3b", 0, 0, 0.5]], "relaxed_in": "r²SCAN", "starting_structure": "a calculated one from the Alexandria database"}, "ground_state": {"method": "r²SCAN", "program": "our DFT code", "energy_above_hull_meV_per_atom": 1, "magnetic_order": "none"}, "repeats": [{"of": "a metal's optical spectrum", "report": ["Where the record gives no value, any figure that this repeat has for it isn't a value either.", "Optical spectrum by independent particles, in VASP with r²SCAN, on the structure that r²SCAN relaxed in our DFT code, without local fields or spin–orbit coupling. It takes from our DFT code what the highest bands add to ε₁. The free electrons' damping isn't calculated, but taken as 0.1 eV. VASP smears the transitions by 0.25 eV, against 0.1 in our DFT code, so more of the lowest ones' absorption can show at 0.5 eV.", "The free electrons' plasma energy is 8.04 eV (8.1 across c and 8.0 along c). With the other transitions, the lowest plasmon lies at 8.03 eV, where the mean ε₁ rises through zero and ε₂, with the free electrons' part, is 1.3.", "The transitions between bands give a mean ε₂ of 58 at 0.5 eV, 17 at 1 eV, 17 at 2 eV, 4.3 at 3 eV and 3.1 at 5 eV. Up to 8 eV, it has peaks of 18 at 1.9 eV and 3.4 at 4.5 eV. It is already over 1 at 0.3 eV, the lowest energy that is looked at, so no onset is given. A clear window, in which it stays under 1 just above the plasmon, is looked for only where the plasmon lies under 5 eV.", "At 633 nm (1.96 eV) the mean ε is −18 + 19i, so that −ε₁/ε₂ is 0.98, and a flat surface reflects 75%, as a mean over polarisations.", "It reflects 80% at 450 nm, 79% at 550 nm and 74% at 650 nm, with a dip to 74% at 667 nm. In daylight that is a lightness L* of 91, with a* = −2 (red is positive and green negative) and b* = −2 (yellow is positive and blue negative), for a chroma of 3.", "An opaque piece absorbs 17% of sunlight (AM1.5G), and a free film 10 nm thick, with its ε averaged over directions, would pass 22% of daylight.", "A sphere of it in water, far smaller than the wavelength, has a cross-section for absorption, in μm² for each μm³, of 11 from 400 to 700 nm and 2.8 from 700 to 1350 nm, as means over photon energy. Between 0.5 and 5 eV its most prominent peak is at 3.82 eV, where it is 234 and ε is −3.8 + 1.6i for the polarisation that absorbs most. The sphere's plasmon needs ε₁ near −3.5 and a small ε₂.", "From 800 to 2500 nm the transitions between bands give a mean ε₂ of 22. Within that range their ε₂ is 58 at 0.5 eV, 26 at 0.75 eV, 17 at 1 eV, 14 at 1.25 eV and 16 at 1.5 eV.", "Between 0.3 and 8 eV, ε₁ has opposite signs for two polarisations over no range that is 0.05 eV wide, so it isn't hyperbolic.", "These values are from the mean of the spectra on several k-meshes, whose plasma energies are 7.9, 8.1 and 8.1 eV."]}], "notes_on_the_results": {"notes": ["The free electrons' plasma energy is 8.03 eV (8.1 across c and 7.8 along c). With the transitions between bands, the lowest plasmon lies at 7.95 eV, where the mean ε₁ rises through zero and ε₂, with the free electrons' part, is 1.3. By axis, the lowest plasmons are: 7.97 eV across c and 7.93 eV along c.", "Up to 8 eV, the mean ε₂ of the transitions between bands has local peaks of 21 at 2.0 eV and 3.6 at 4.7 eV. It is already over 1 at 0.3 eV, the lowest energy that is looked at, so no onset is given. A clear window, in which it stays under 1 just above the plasmon, is looked for only where the plasmon lies under 5 eV.", "Between 0.5 and 5 eV, a small sphere of it in water absorbs with its most prominent peak at 3.91 eV, where its cross-section for each volume is 219 μm² per μm³ and ε is −3.7 + 1.9i. The sphere's plasmon needs ε₁ near −3.5 and a small ε₂."]}, "run_times": {"this_property": ["Our DFT code, r²SCAN single point with independent-particle optics (8 atoms, 500 k-points, 103 bands, k·p interpolation between the k-points): 60 s on 4 vCPUs (AMD EPYC)."]}}